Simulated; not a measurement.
{"formula": "TiAl", "space_group": "P4/mmm", "property": "the thermal expansion, the Grüneisen parameter, and the volume and bulk modulus when warm", "method": {"name": "quasi-harmonic phonons, starting from the crystal as relaxed in r²SCAN", "program": "The DFT code; the learned potential PET-OMAD; the learned potential PET-MAD; the learned potential PET-OMat", "settings": {"functional": "PBEsol", "axes": false}, "run_in": "PBEsol", "by_quantity": ["bulk modulus: PBEsol, Reuss's bound at 300 K, on the crystal relaxed again in that", "Grüneisen parameter: PBEsol, quasi-harmonic to first order, at 300 K, on the crystal relaxed again in that", "heat capacity: PBEsol, quasi-harmonic to first order, at constant pressure, with the electrons' part, if any, at 300 K, on the crystal relaxed again in that", "linear thermal expansion: PBEsol, quasi-harmonic to first order, at 300 K, on the crystal relaxed again in that; a mean over directions", "mean linear thermal expansion: PBEsol, quasi-harmonic to first order, on the crystal relaxed again in that; a mean over directions"], "in_general": "Phonons at a few wavevectors are calculated with the crystal pulled and pushed, after relaxing it in the chosen functional. Grüneisen's relation gives the expansion, at the volume of 0 K. Further anharmonicity and magnetic disorder are left out. For 50 simple crystals at 300 K, PBEsol and r²SCAN were typically 5–10% off measurement, and one time in ten a quarter off (Adachi, 2009; Corruccini and Gniewek, 1961; others). The DFT code gives the forces and stresses. Our own scripts take the compliance and the phonons by finite differences, and sum over the modes. Learned potentials, on structures that they relaxed, usually guide the choice of wavevectors and swelling.", "caveats": ["Learned potentials only chose its wavevectors and screened its stability.", "This first-order formula was chosen here over the full quasi-harmonic one because it matched measured expansions better, and this crystal may have been among those compared."]}, "structure": {"cell": {"a": 2.81, "c": 4.075}, "sites": [["Ti", "1a", 0, 0, 0], ["Al", "1d", 0.5, 0.5, 0.5]], "relaxed_in": "r²SCAN", "starting_structure": "a calculated one from the Materials Project"}, "values": {"mean_linear_thermal_expansion_at_300_K_by_PBEsol_in_10⁻⁶/K": 9.5, "mean_linear_thermal_expansion_from_300_to_1000_K_by_PBEsol_in_10⁻⁶/K": 10.5, "mean_Grüneisen_parameter_at_300_K_by_PBEsol": 1.41, "thermal_pressure_coefficient_at_300_K_by_PBEsol_in_MPa/K": 3.36, "Reuss_bulk_modulus_at_300_K_by_PBEsol_in_GPa": "116.0 (and 120.0 at 0 K without vibrations)", "heat_capacity_at_constant_pressure_at_300_K_by_PBEsol_in_J/(K·mol_of_atoms)": 23.1, "volume_at_300_K_with_vibrations_by_PBEsol_in_Å³_per_atom": "15.94 (and 15.77 without them)", "mean_linear_thermal_expansion_at_300_K_in_the_full_quasi-harmonic_approximation_by_PBEsol_in_10⁻⁶/K": 9.8, "share_of_the_positive_part_of_the_expansion_at_300_K_that_modes_with_a_negative_Grüneisen_parameter_cancel_by_PBEsol_in_%": 0}, "notes_on_the_results": {"notes": ["Thermal expansion, quasi-harmonic to first order, in the DFT code with PBEsol, after relaxing the crystal again in that method, to 15.77 Å³ per atom. There it has lost its moments, so these are the phonons of another electronic state. The phonons are frozen waves at 6 special wavevectors, in supercells of up to 8 atoms, with the crystal pulled and pushed by up to 0.8%. The wavevectors were chosen by the learned potentials PET-OMAD and PET-MAD, which give 10.4 and 8.4 × 10⁻⁶/K for the mean coefficient, on structures that the potentials relaxed and DFT didn't. In our tests such a set typically missed a denser one's mean coefficient by 1%, and one time in ten by 4%.", "At 300 K the mean linear coefficient is 9.5 × 10⁻⁶/K. The mean coefficient is 4.3 at 100 K, 8.2 at 200 K, 10.1 at 400 K, 10.4 at 500 K, 10.7 at 700 K, 11.0 at 1000 K and 11.2 at 1300 K, and averages 10.5 from 300 to 1000 K. The modes and the stiffness are kept as at 0 K, so a real crystal's coefficient usually rises further when hot.", "At 300 K the coefficient is the mean Grüneisen parameter, 1.41, times the heat capacity, 2.39 J/(K cm³), over three times the bulk modulus, 117.9 GPa by Reuss's bound, all at the volume that zero-point motion gives at 0 K. The first two multiply to the thermal pressure coefficient, by which the pressure rises at fixed volume: 3.36 MPa/K. The full quasi-harmonic approximation, which lets the crystal soften as it swells and here, as a simplification, takes each frequency as a straight line in the strain, gives 9.8 × 10⁻⁶/K, which is no surer.", "The lowest third of the modes, at 165 cm⁻¹ on average and with 82% of their kinetic energy on Ti, have a Grüneisen parameter of 1.30, and add 3.0 × 10⁻⁶/K to the mean coefficient. For the middle third (247 cm⁻¹, 56% on Al) those are 1.32 and 2.9, and for the highest (310 cm⁻¹, 76% on Al) 1.67 and 3.4. In our test, a finer set of wavevectors typically moved such a parameter by under 0.1, but by up to 0.4, and a frequency by up to 6%. The electrons add 0.2 × 10⁻⁶/K to the mean coefficient. No mode at these wavevectors has a negative Grüneisen parameter.", "Zero-point motion changes the static crystal's volume by +0.57%, and warming to 300 K by a further +0.51%, which makes 15.94 Å³ per atom. That takes the bulk modulus from the static crystal's 120.0 GPa to 116.0. The heat capacity at 300 K is 22.9 J/(K·mol of atoms) at constant volume, and 23.1 at constant pressure. Of each, 0.6 is the electrons'.", "The calculated modes' frequencies follow, in cm⁻¹ at the volume of 0 K, with each one's Grüneisen parameter under an even pressure in brackets. At q = (0, 0, 1/4), which stands for 6.2% of the zone: 2 × 109 (1.33), 123 (1.33), 2 × 251 (1.42), 307 (1.76). At q = (1/4, 0, 1/4), which stands for 25.0% of the zone: 123 (0.90), 128 (1.18), 213 (1.61), 239 (1.32), 277 (1.60), 316 (1.73). At q = (1/2, 0, 1/4), which stands for 12.5% of the zone: 155 (1.29), 193 (1.38), 221 (1.15), 232 (1.22), 320 (1.81), 322 (1.73). At q = (1/4, 1/4, 1/4), which stands for 25.0% of the zone: 154 (1.19), 196 (1.39), 215 (1.23), 289 (1.61), 291 (1.57), 311 (1.61). At q = (1/2, 1/4, 1/4), which stands for 25.0% of the zone: 196 (1.50), 222 (1.19), 245 (1.24), 282 (1.46), 316 (1.67), 325 (1.75). At q = (1/2, 1/2, 1/4), which stands for 6.2% of the zone: 237 (1.16), 2 × 273 (1.41), 308 (1.33), 2 × 313 (1.80). Here q is in the reciprocal axes of the conventional cell.", "In DFT the crystal is stable at the wavevectors that were calculated, near the volume that zero-point motion gives it, and hasn't been tested elsewhere. The electrons are smeared by 0.25 eV, which can hide an instability that comes from states near the Fermi level. The crystal is stable throughout the zone in the learned potentials PET-OMAD, PET-MAD and PET-OMat, on structures that the potentials relaxed and DFT didn't. Left out are defects, melting and other changes of phase, and any anharmonicity beyond the modes' shift with strain."], "on_the_method": {"caveats": ["The wavevectors were chosen by the learned potentials PET-OMAD and PET-MAD, which give 10.4 and 8.4 × 10⁻⁶/K for the mean coefficient, on structures that the potentials relaxed and DFT didn't. In our tests such a set typically missed a denser one's mean coefficient by 1%, and one time in ten by 4%.", "For the middle third (247 cm⁻¹, 56% on Al) those are 1.32 and 2.9, and for the highest (310 cm⁻¹, 76% on Al) 1.67 and 3.4. In our test, a finer set of wavevectors typically moved such a parameter by under 0.1, but by up to 0.4, and a frequency by up to 6%."]}}, "run_times": {"this_calculation": ["PBEsol single point, 27 runs: from 2 s (4 atoms, 128 k-points, spin-polarised) to 23 s (8 atoms, 270 k-points) on 4 vCPUs, summing to 5.8 min.", "PBEsol relaxation, 2 runs (4 atoms): 12 s (600 k-points, 5 steps) and 16 s (3,456 k-points, 4 steps) on 4 vCPUs.", "PBEsol relaxation, 2 runs (4 atoms, 3,456 k-points, spin-polarised, 2 steps): 17 to 18 s each on 16 vCPUs.", "The learned potential PET-OMAD, relaxation, and quasi-harmonic phonons in supercells (2-atom unit cell): 31 s on 4 vCPUs (AMD EPYC).", "The learned potential PET-MAD, relaxation, and quasi-harmonic phonons in supercells (2-atom unit cell): 52 s on 4 vCPUs (AMD EPYC).", "The learned potential PET-OMat, relaxation, and quasi-harmonic phonons in supercells (2-atom unit cell): 30 s on 4 vCPUs (AMD EPYC).", "Together these used 42 vCPU-minutes."]}}